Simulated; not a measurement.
{"formula": "RuSiON5H12F7", "space_group": "Pc", "property": "electric field gradients and quadrupole couplings", "method": {"name": "r²SCAN+rVV10", "program": "dft", "known_error": "In our tests on 74 crystals, 83 quadrupole couplings of various elements lay typically 10% from the measured ones, and within 25% four times in five, though small ones can be far off."}, "notes": ["The gradients are for atoms at rest. Vzz is the tensor's principal value of largest size. A coupling is the size of eQVzz/h, for the isotope's tabulated quadrupole moment Q (Stone, IAEA, INDC(NDS)-0833, 2021). A site's number counts its element's sites in the structure's order.", "Our tests had no ²H, and no ¹⁴N in a molecule. Where water or a CH₃, NH₃ or NH₄ group turns, a measured coupling is an average, and can be far smaller.", "The remaining notes are on the crystal's structure and ground state.", "In a crystal of molecules, the gap in r²SCAN+rVV10 was typically 35 to 45% narrower than by G₀W₀ in our tests."], "values": {"sites": {"Ru": {"Vzz_1e21_V_per_m2": 11.2, "asymmetry": 0.09, "isotope": "101Ru", "quadrupole_coupling_size_MHz": 125, "highest_NQR_line_MHz": 37.5}, "Si": {"Vzz_1e21_V_per_m2": 0.93, "asymmetry": 0.23}, "O": {"Vzz_1e21_V_per_m2": 8.95, "asymmetry": 0.02, "isotope": "17O", "quadrupole_coupling_size_MHz": 5.54, "highest_NQR_line_MHz": 1.66}, "N1": {"Vzz_1e21_V_per_m2": -2.78, "asymmetry": 0.1, "Vzz_axis": "at 68° to the line to its nearest atom, an H", "isotope": "14N", "quadrupole_coupling_size_MHz": 1.38, "highest_NQR_line_MHz": 1.07}, "N2": {"Vzz_1e21_V_per_m2": -2.9, "asymmetry": 0.02, "Vzz_axis": "towards a neighbouring O", "isotope": "14N", "quadrupole_coupling_size_MHz": 1.43, "highest_NQR_line_MHz": 1.08}, "N3": {"Vzz_1e21_V_per_m2": -2.83, "asymmetry": 0.16, "Vzz_axis": "at 67° to the line to its nearest atom, an H", "isotope": "14N", "quadrupole_coupling_size_MHz": 1.4, "highest_NQR_line_MHz": 1.1}, "N4": {"Vzz_1e21_V_per_m2": -2.55, "asymmetry": 0.22, "Vzz_axis": "at 66° to the line to its nearest atom, an H", "isotope": "14N", "quadrupole_coupling_size_MHz": 1.26, "highest_NQR_line_MHz": 1.02}, "N5": {"Vzz_1e21_V_per_m2": -2.62, "asymmetry": 0.18, "Vzz_axis": "at 67° to the line to its nearest atom, an H", "isotope": "14N", "quadrupole_coupling_size_MHz": 1.29, "highest_NQR_line_MHz": 1.03}, "H1": {"Vzz_1e21_V_per_m2": 3.29, "asymmetry": 0.03, "isotope": "2H", "quadrupole_coupling_size_MHz": 0.228, "highest_NQR_line_MHz": 0.173}, "H2": {"Vzz_1e21_V_per_m2": 3.19, "asymmetry": 0.04, "isotope": "2H", "quadrupole_coupling_size_MHz": 0.22, "highest_NQR_line_MHz": 0.168}, "H3": {"Vzz_1e21_V_per_m2": 3.3, "asymmetry": 0.06, "isotope": "2H", "quadrupole_coupling_size_MHz": 0.228, "highest_NQR_line_MHz": 0.174}, "H4": {"Vzz_1e21_V_per_m2": 3.22, "asymmetry": 0.06, "isotope": "2H", "quadrupole_coupling_size_MHz": 0.222, "highest_NQR_line_MHz": 0.17}, "H5": {"Vzz_1e21_V_per_m2": 3.35, "asymmetry": 0.04, "isotope": "2H", "quadrupole_coupling_size_MHz": 0.232, "highest_NQR_line_MHz": 0.176}, "H6": {"Vzz_1e21_V_per_m2": 3.22, "asymmetry": 0.06, "isotope": "2H", "quadrupole_coupling_size_MHz": 0.223, "highest_NQR_line_MHz": 0.17}, "H7": {"Vzz_1e21_V_per_m2": 3.24, "asymmetry": 0.04, "isotope": "2H", "quadrupole_coupling_size_MHz": 0.224, "highest_NQR_line_MHz": 0.17}, "H8": {"Vzz_1e21_V_per_m2": 3.13, "asymmetry": 0.04, "isotope": "2H", "quadrupole_coupling_size_MHz": 0.216, "highest_NQR_line_MHz": 0.164}, "H9": {"Vzz_1e21_V_per_m2": 3.26, "asymmetry": 0.07, "isotope": "2H", "quadrupole_coupling_size_MHz": 0.225, "highest_NQR_line_MHz": 0.173}, "H10": {"Vzz_1e21_V_per_m2": 3.23, "asymmetry": 0.05, "isotope": "2H", "quadrupole_coupling_size_MHz": 0.224, "highest_NQR_line_MHz": 0.17}, "H11": {"Vzz_1e21_V_per_m2": 3.32, "asymmetry": 0.05, "isotope": "2H", "quadrupole_coupling_size_MHz": 0.23, "highest_NQR_line_MHz": 0.175}, "H12": {"Vzz_1e21_V_per_m2": 3.26, "asymmetry": 0.04, "isotope": "2H", "quadrupole_coupling_size_MHz": 0.225, "highest_NQR_line_MHz": 0.172}, "F1": {"Vzz_1e21_V_per_m2": 12.0, "asymmetry": 0.09}, "F2": {"Vzz_1e21_V_per_m2": 9.98, "asymmetry": 0.06}, "F3": {"Vzz_1e21_V_per_m2": 11.2, "asymmetry": 0.07}, "F4": {"Vzz_1e21_V_per_m2": 11.5, "asymmetry": 0.19}, "F5": {"Vzz_1e21_V_per_m2": 11.2, "asymmetry": 0.1}, "F6": {"Vzz_1e21_V_per_m2": 10.8, "asymmetry": 0.17}, "F7": {"Vzz_1e21_V_per_m2": 11.7, "asymmetry": 0.04}}}, "structure": {"cell": {"a": 6.684, "b": 7.373, "c": 10.264, "beta": 111.35}, "sites": [["Ru", "2a", 0.0013, 0.1696, -0.0022], ["Si", "2a", 0.4761, 0.3389, 0.4868], ["O", "2a", 0.156, 0.2309, 0.7758], ["N", "2a", 0.022, 0.4371, 0.071], ["N", "2a", 0.0866, 0.2119, 0.8619], ["N", "2a", 0.3212, 0.1294, 0.1361], ["N", "2a", 0.6716, 0.2034, 0.8859], ["N", "2a", 0.9586, 0.1087, 0.4516], ["H", "2a", 0.0358, 0.4295, 0.1732], ["H", "2a", 0.0986, 0.1789, 0.4964], ["H", "2a", 0.1536, 0.5061, 0.0699], ["H", "2a", 0.3227, 0.1123, 0.2352], ["H", "2a", 0.3883, 0.0185, 0.1088], ["H", "2a", 0.4155, 0.2393, 0.1384], ["H", "2a", 0.5927, 0.087, 0.8918], ["H", "2a", 0.6102, 0.3038, 0.9291], ["H", "2a", 0.6364, 0.2362, 0.7834], ["H", "2a", 0.8517, 0.1579, 0.493], ["H", "2a", 0.8893, 0.5123, 0.0178], ["H", "2a", 0.9049, 0.1359, 0.3469], ["F", "2a", 0.2314, 0.3829, 0.3663], ["F", "2a", 0.3581, 0.2868, 0.6037], ["F", "2a", 0.4467, 0.1141, 0.4357], ["F", "2a", 0.5006, 0.4419, 0.0403], ["F", "2a", 0.5978, 0.385, 0.3736], ["F", "2a", 0.7169, 0.2874, 0.6112], ["F", "2a", 0.9157, 0.1123, 0.1542]], "relaxed_in": "r²SCAN+rVV10", "starting_structure": "a measured one from the Crystallography Open Database"}, "ground_state": {"method": "r²SCAN+rVV10", "program": "dft", "energy_above_hull_meV_per_atom": 44, "magnetic_order": "none"}, "notes_on_the_results": {"notes": ["By Löwdin's projections, N1's p orbital along the axis of Vzz holds 1.56 electrons, and the two across it 1.37 each on average; N2's p orbital along the axis of Vzz holds 1.11 electrons, and the two across it 1.11 each on average; N3's p orbital along the axis of Vzz holds 1.56 electrons, and the two across it 1.37 each on average. These counts move charge from anions to cations, so they compare only between sites with like neighbours, and to about 0.03 electron. In our tests an imbalance of under 0.2 electron followed the gradient poorly."]}, "run_times": {"this_property": ["r²SCAN+rVV10 single point with electric field gradients (54 atoms, 90 k-points): 41 s on 16 vCPUs (Intel Xeon).", "r²SCAN+rVV10 single point (54 atoms, 90 k-points): 42 s on 16 vCPUs (AMD EPYC).", "Together these used 22 vCPU-minutes."]}}